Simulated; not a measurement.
{"subject": "A step of wet etching: the Ge–O bond of Ge(OH)₃–OSiH₃, attacked in water by HF₂⁻, with 6 further water molecules", "context": "The cluster is a free molecule that stands for one site of SiGe's oxide, with no lattice to hold it. The etchant is met in buffered and dilute HF. Clusters and etchants are crossed systematically, so this needn't be a workable etch, and one step's rate isn't a film's etch rate.", "cluster_smiles": "[OH][Ge:1]([OH])([OH])[O:2][SiH3]", "etchant_smiles": "[F-:3].F", "numbered_atoms": "1 is the centre, 2 leaves it, and 3 or an atom like it attacks. Protons on N, O, S and halogens are free to move, so the names are of the starting forms.", "total_charge": -1, "method": {"search": "A learned potential (OrbMol-v2), with a correction for the solvent that we fitted to DFT, searched at random for the complexes, intermediates and saddles, with protons passing directly or by way of the other molecules. It kept only paths on which the named etchant breaks the named bond, though a water may bind the centre too, and which leave the cluster's other bonds whole. So an attack by another of the molecules, on another bond or on a capping group may be faster. Most of that search ran on a quicker network that we taught to copy the potential, which then refined the lowest. All structures are closed shells, so no path by way of radicals, or of the solid's own electrons and holes, was searched.", "structures_and_vibrations": "B3LYP-D4 in PySCF, in a C-PCM continuum of water with SMD's radii (but at least 2 Å for metals), then converged the lowest candidates, followed each saddle downhill to both its ends by relaxations in short steps, and gave the vibrations, by differences of its forces. Its basis is def2-SVP on H to F, and def2-TZVP on heavier atoms without the main groups' f functions, with diffuse functions on N, chalcogens and halogens. Every structure, vibration and energy here is from DFT or beyond. ", "energies": "Final energies are single points by PySCF, in the def2-TZVPD basis with density fitting, in SMD's continuum of water at 25 °C, with SMD18's radii for Br and I and at least 2 Å for each metal. Elements past Kr have def2's scalar-relativistic core potentials, and there is no other relativity, no spin–orbit coupling and no counterpoise correction. The second continuum is C-PCM, with 1.2 times the van der Waals radii (1.32 Å for H, and at least 2.4 Å for metals) and no surface tensions. The values in a vacuum are on the same structures. There most ions with two or more negative charges don't bind their last electrons, which only the basis holds in. CCSD(T) is a composite estimate of its basis limit in a vacuum, with ωB97M-V's solvation energy added: Hartree–Fock in quadruple zeta, MP2's correlation extrapolated from triple and quadruple zeta (both by PySCF), and Psi4's DLPNO-CCSD(T) less its local MP2 in triple zeta, with its normal cut-offs, but for a tight one on pairs and looser ones on triples. The bases are jun-cc-pV(n+d)Z for H, B to F and Al to Cl, cc-pwCVnZ for the d block, and aug-cc-pwCVnZ less its highest diffuse shell for the heavier p block, with core potentials from Cu on. The d block's outer cores and the heavier p block's d shells are correlated, and other cores are frozen. On 14 small reactions of ours, the local approximation was 0.014 eV (0.6% of their mean size) from canonical CCSD(T) on average, and at most 0.04 eV (3%), and bound every complex a little too weakly.", "charges_and_bond_orders": "Charges, Wiberg's bond orders (both in intrinsic atomic orbitals) and frontier levels are ωB97M-V's in SMD. Atoms are numbered by their lines in that point's own structure, and angles are in degrees.", "free_energies": "A free energy adds to each method's energy the zero-point and thermal terms of a rigid rotor and harmonic oscillator, with Grimme's free-rotor entropy for soft modes, at 1 mol/L. Each state is the lowest arrangement that was found for it, with no symmetry number or entropy of conformers, so values are for one bond. Changes of conformer and of hydrogen bonds, the moves of protons away from an intermediate's centre or within the reactants' and products' complexes, and a metal's uptake of water are all taken to be fast.", "barriers_and_rates": "The barrier is the largest rise in free energy along the path, from the separate reactants, their complex, or any intermediate that is reached before that rise's top. B3LYP-D4, with estimated thermal terms, judges which minima off the path are so reached. But where such a minimum seemed deep enough to raise the barrier, and its way in lay within about 30 kJ/mol of that top, ωB97M-V at 25 °C settles it for all methods. Every method's barrier is along the path that is lowest by ωB97M-V, which needn't be its own lowest. Rates are Eyring's, with no tunnelling or recrossing. The continuum is that of pure water at 25 °C at every temperature, which is a rough stand-in for a hot or concentrated bath, and its own entropy is counted in the energy. Bringing molecules together costs a gas's entropy here, so a barrier from the separate reactants probably grows too fast with temperature, by roughly 15 kJ/mol in 100 K, and these rates give no reliable activation energy."}, "known_errors": "These calculations missed their check against measurements, in every method. On 31 measured rates of molecules in water, ωB97M-V's barriers are 13 kJ/mol (17%) off on average, which is over a hundredfold in rate. It orders 49 of 53 clearly different pairs of molecules' rates rightly, but its differences are about as far off as the measured ones are large. Against 19 etch rates of Si, Ge and their compounds, each taken as one site's barrier, it's 27 kJ/mol (30%) off, and orders only 16 of 21 clear pairs rightly, so it doesn't predict selectivities. Its 22 activation energies are 30 kJ/mol (51%) too low on average. No molecule tested an oxidation, fluoride's attack on Si, or any bond of Si or Ge but Si–O, and nothing tested HfO₂, ZrO₂, a low-k film or any III–V compound but AlN. In our own tests, three new searches in place of the one, with an earlier and less thorough way of following them up, moved 102 barriers by 4 kJ/mol (6%) on average, 13 of them by over 10, and by at most 26. Converging and vibrating the structures again in a triple-zeta basis on every atom moved 21 smaller cases' barriers by 1.2 kJ/mol (1.4%) on average, and by at most 4. The forces leave out the grid's response. Adding it, on a finer grid, moved 34 structures' free energies by 0.3 kJ/mol on average (0.4% of a typical barrier), and by at most 3.", "separate_reactants": {"about": "The zero of every level is the cluster alone at 1 mol/L, and the etchant together with its waters at 1 mol/L, each in the continuum.", "cluster": {"centre": "Ge2", "centre's_charge": 1.8, "centre's_neighbours": [{"atoms": "Ge2–O5", "group": "O(Si), which leaves", "length_ang": 1.762, "bond_order": 0.74, "charge": -0.98, "hydrogen_bonds_accepted": 0}, {"atoms": "Ge2–O1", "group": "OH", "length_ang": 1.772, "bond_order": 0.78, "charge": -0.86, "hydrogen_bonds_accepted": 0, "angle_from_the_leaving_atom": 102}, {"atoms": "Ge2–O3", "group": "OH", "length_ang": 1.771, "bond_order": 0.78, "charge": -0.87, "hydrogen_bonds_accepted": 0, "angle_from_the_leaving_atom": 113}, {"atoms": "Ge2–O4", "group": "OH", "length_ang": 1.771, "bond_order": 0.78, "charge": -0.87, "hydrogen_bonds_accepted": 0, "angle_from_the_leaving_atom": 112}], "highest_filled_eV": -11.138, "lowest_empty_eV": 0.47, "imaginary_modes_counted_as_real_per_cm": ["2i"]}, "etchant_with_its_waters": {"molecules": "HF₂⁻ + 6 H₂O", "highest_filled_eV": -11.17}}, "mechanism": "associative: the centre takes a new group, and the bond breaks afterwards", "lowest_path_found": [{"point": "the reactants' complex", "molecules": "GeSiH₆O₄ + HF + F⁻ + 6 H₂O", "free_energy_at_25_C_kJ_per_mol": {"PBE0-D3(BJ)": 9.3, "r²SCAN-D4": 7.5, "LC-ωPBE-D3(BJ)": 17.2, "ωB97M-V in C-PCM": 14.5}, "energy_without_thermal_terms_by_ωB97M-V_kJ_per_mol": -48.5, "centre": "Ge2", "centre's_charge": 1.77, "centre's_neighbours": [{"atoms": "Ge2–O5", "group": "O(Si), which leaves", "length_ang": 1.76, "bond_order": 0.76, "charge": -0.97, "hydrogen_bonds_accepted": 0}, {"atoms": "Ge2–O1", "group": "OH", "length_ang": 1.777, "bond_order": 0.75, "charge": -0.86, "hydrogen_bonds_accepted": 1, "angle_from_the_leaving_atom": 108}, {"atoms": "Ge2–O3", "group": "OH", "length_ang": 1.773, "bond_order": 0.77, "charge": -0.86, "hydrogen_bonds_accepted": 1, "angle_from_the_leaving_atom": 106}, {"atoms": "Ge2–O4", "group": "OH", "length_ang": 1.77, "bond_order": 0.8, "charge": -0.89, "hydrogen_bonds_accepted": 0, "angle_from_the_leaving_atom": 108}]}, {"point": "saddle 1", "what": "Between the two ends of its descents, Ge2–F8 forms.", "unstable_mode_per_cm": "119i", "that_mode_mostly_changes": ["Ge2–F8"], "free_energy_at_25_C_kJ_per_mol": {"ωB97M-V": 31.6, "PBE0-D3(BJ)": 31.2, "r²SCAN-D4": 22.4, "LC-ωPBE-D3(BJ)": 34.9, "ωB97M-V in C-PCM": 24.2}, "energy_without_thermal_terms_by_ωB97M-V_kJ_per_mol": -37.6, "centre": "Ge2", "centre's_charge": 1.75, "centre's_neighbours": [{"atoms": "Ge2–O5", "group": "O(Si), which leaves", "length_ang": 1.794, "bond_order": 0.68, "charge": -1.0, "hydrogen_bonds_accepted": 0}, {"atoms": "Ge2–O1", "group": "OH", "length_ang": 1.783, "bond_order": 0.75, "charge": -0.84, "hydrogen_bonds_accepted": 1, "angle_from_the_leaving_atom": 99}, {"atoms": "Ge2–O3", "group": "OH", "length_ang": 1.778, "bond_order": 0.76, "charge": -0.84, "hydrogen_bonds_accepted": 1, "angle_from_the_leaving_atom": 99}, {"atoms": "Ge2–O4", "group": "OH", "length_ang": 1.78, "bond_order": 0.77, "charge": -0.87, "hydrogen_bonds_accepted": 0, "angle_from_the_leaving_atom": 101}, {"atoms": "Ge2–F8", "group": "F", "length_ang": 2.444, "bond_order": 0.16, "charge": -0.66, "hydrogen_bonds_accepted": 3, "angle_from_the_leaving_atom": 177}]}, {"point": "intermediate 1", "what": "an adduct", "molecules": "GeSiH₆O₄F⁻ + F⁻ + H₃O⁺ + 5 H₂O", "free_energy_at_25_C_kJ_per_mol": {"ωB97M-V": 17.5, "PBE0-D3(BJ)": 15.1, "r²SCAN-D4": 5.1, "LC-ωPBE-D3(BJ)": 18.5, "ωB97M-V in C-PCM": 12.9}, "energy_without_thermal_terms_by_ωB97M-V_kJ_per_mol": -60.2, "centre": "Ge2", "centre's_charge": 1.76, "centre's_neighbours": [{"atoms": "Ge2–O5", "group": "O(Si), which leaves", "length_ang": 1.906, "bond_order": 0.51, "charge": -0.98, "hydrogen_bonds_accepted": 1}, {"atoms": "Ge2–O1", "group": "OH", "length_ang": 1.804, "bond_order": 0.72, "charge": -0.88, "hydrogen_bonds_accepted": 0, "angle_from_the_leaving_atom": 90}, {"atoms": "Ge2–O3", "group": "OH", "length_ang": 1.813, "bond_order": 0.69, "charge": -0.85, "hydrogen_bonds_accepted": 1, "angle_from_the_leaving_atom": 90}, {"atoms": "Ge2–O4", "group": "OH", "length_ang": 1.799, "bond_order": 0.71, "charge": -0.86, "hydrogen_bonds_accepted": 1, "angle_from_the_leaving_atom": 93}, {"atoms": "Ge2–F7", "group": "F", "length_ang": 1.861, "bond_order": 0.48, "charge": -0.66, "hydrogen_bonds_accepted": 0, "angle_from_the_leaving_atom": 177}]}, {"point": "saddle 2", "what": "Between the two ends of its descents, Ge2–O5 breaks and H21 moves from F8 to O5.", "unstable_mode_per_cm": "98i", "that_mode_mostly_changes": ["Ge2–O5"], "free_energy_at_25_C_kJ_per_mol": {"ωB97M-V": 39.2, "PBE0-D3(BJ)": 40.9, "r²SCAN-D4": 33.9, "LC-ωPBE-D3(BJ)": 43.2, "ωB97M-V in C-PCM": 32.6}, "energy_without_thermal_terms_by_ωB97M-V_kJ_per_mol": -28.4, "centre": "Ge2", "centre's_charge": 1.78, "centre's_neighbours": [{"atoms": "Ge2–O5", "group": "OH(Si), which leaves", "length_ang": 2.479, "bond_order": 0.16, "charge": -0.89, "hydrogen_bonds_accepted": 0}, {"atoms": "Ge2–O1", "group": "OH", "length_ang": 1.765, "bond_order": 0.81, "charge": -0.85, "hydrogen_bonds_accepted": 1, "angle_from_the_leaving_atom": 84}, {"atoms": "Ge2–O3", "group": "OH", "length_ang": 1.78, "bond_order": 0.74, "charge": -0.82, "hydrogen_bonds_accepted": 2, "angle_from_the_leaving_atom": 84}, {"atoms": "Ge2–O4", "group": "OH", "length_ang": 1.763, "bond_order": 0.8, "charge": -0.87, "hydrogen_bonds_accepted": 0, "angle_from_the_leaving_atom": 80}, {"atoms": "Ge2–F7", "group": "F", "length_ang": 1.796, "bond_order": 0.56, "charge": -0.61, "hydrogen_bonds_accepted": 0, "angle_from_the_leaving_atom": 179}], "other_changing_bonds": [{"atoms": "O5–H21", "length_ang": 1.023, "bond_order": 0.66}, {"atoms": "F8–H21", "length_ang": 1.465, "bond_order": 0.18}]}, {"point": "the products' complex", "molecules": "GeH₃O₃F₂⁻ + SiH₄O + 6 H₂O", "free_energy_at_25_C_kJ_per_mol": {"ωB97M-V": -2.6, "PBE0-D3(BJ)": 5.4, "r²SCAN-D4": -5.5, "LC-ωPBE-D3(BJ)": 6.4, "ωB97M-V in C-PCM": -4.5}, "energy_without_thermal_terms_by_ωB97M-V_kJ_per_mol": -74.9, "centre": "Ge2", "centre's_charge": 1.79, "centre's_neighbours": [{"atoms": "Ge2–O5", "group": "OH(Si), which leaves", "length_ang": 3.83, "bond_order": 0, "charge": -0.89, "hydrogen_bonds_accepted": 2}, {"atoms": "Ge2–O1", "group": "OH", "length_ang": 1.795, "bond_order": 0.72, "charge": -0.85, "hydrogen_bonds_accepted": 1}, {"atoms": "Ge2–O3", "group": "OH", "length_ang": 1.799, "bond_order": 0.72, "charge": -0.86, "hydrogen_bonds_accepted": 1}, {"atoms": "Ge2–O4", "group": "OH", "length_ang": 1.796, "bond_order": 0.74, "charge": -0.88, "hydrogen_bonds_accepted": 0}, {"atoms": "Ge2–F7", "group": "F", "length_ang": 1.874, "bond_order": 0.46, "charge": -0.62, "hydrogen_bonds_accepted": 1}, {"atoms": "Ge2–F8", "group": "F", "length_ang": 1.877, "bond_order": 0.46, "charge": -0.62, "hydrogen_bonds_accepted": 1}]}], "barrier": {"at_25_C_kJ_per_mol": {"ωB97M-V": 39.2, "PBE0-D3(BJ)": 40.9, "r²SCAN-D4": 33.9, "LC-ωPBE-D3(BJ)": 43.2, "ωB97M-V in C-PCM": 32.6}, "range_over_the_methods_kJ_per_mol": 10.6, "that_range_as_percent_of_ωB97M-V's_barrier": 27, "by_ωB97M-V_it_runs": "from the separate reactants to saddle 2", "its_parts_by_ωB97M-V_kJ_per_mol": {"energy_in_a_vacuum": -64.8, "the_continuum": 36.4, "zero_point_energy": 10.5, "thermal_enthalpy": -0.4, "minus_T_times_entropy": 57.5}, "the_same_rise_by_the_structures'_B3LYP-D4_kJ_per_mol": 30.1}, "rates": [{"celsius": 25, "barrier_by_ωB97M-V_kJ_per_mol": 39.2, "log10_of_the_rate_per_second_with_1_mol_per_L_of_etchant": {"ωB97M-V": 5.9, "PBE0-D3(BJ)": 5.6, "r²SCAN-D4": 6.9, "LC-ωPBE-D3(BJ)": 5.2, "ωB97M-V in C-PCM": 7.1}, "log10_of_the_dilute_rate_constant_from_the_separate_reactants_by_ωB97M-V_L_per_mol_s": 5.9}, {"celsius": 80, "barrier_by_ωB97M-V_kJ_per_mol": 50.4, "log10_of_the_rate_per_second_with_1_mol_per_L_of_etchant": {"ωB97M-V": 5.4, "PBE0-D3(BJ)": 5.2, "r²SCAN-D4": 6.2, "LC-ωPBE-D3(BJ)": 4.8, "ωB97M-V in C-PCM": 6.4}}], "other_minima": [{"point": "intermediate 2", "what": "an adduct", "molecules": "GeSiH₇O₄F + F⁻ + 6 H₂O", "free_energy_at_25_C_kJ_per_mol": {"ωB97M-V": 14.3, "PBE0-D3(BJ)": 16.7, "r²SCAN-D4": 6.9, "LC-ωPBE-D3(BJ)": 17.7, "ωB97M-V in C-PCM": 11.1}, "energy_without_thermal_terms_by_ωB97M-V_kJ_per_mol": -60.5, "centre": "Ge2", "centre's_charge": 1.77, "centre's_neighbours": [{"atoms": "Ge2–O5", "group": "O(Si), which leaves", "length_ang": 1.795, "bond_order": 0.66, "charge": -0.97, "hydrogen_bonds_accepted": 1}, {"atoms": "Ge2–O1", "group": "OH", "length_ang": 1.774, "bond_order": 0.78, "charge": -0.85, "hydrogen_bonds_accepted": 1, "angle_from_the_leaving_atom": 117}, {"atoms": "Ge2–O3", "group": "OH₂", "length_ang": 2.039, "bond_order": 0.39, "charge": -0.72, "hydrogen_bonds_accepted": 0, "angle_from_the_leaving_atom": 87}, {"atoms": "Ge2–O4", "group": "OH", "length_ang": 1.79, "bond_order": 0.76, "charge": -0.87, "hydrogen_bonds_accepted": 0, "angle_from_the_leaving_atom": 120}, {"atoms": "Ge2–F7", "group": "F", "length_ang": 1.828, "bond_order": 0.52, "charge": -0.64, "hydrogen_bonds_accepted": 0, "angle_from_the_leaving_atom": 93}]}], "net_reaction": {"about": "That bond's reaction with the neutral reagent, between separate molecules in the continuum with no explicit water, each at 1 mol/L but for water, which is pure. Against eight measured equilibria, ωB97M-V's net reactions are 28 kJ/mol (109%) too favourable for the four in which HF replaces a borate's OH, and 6 (47%) off on average for the rest. Against the NBS tables (Wagman et al., J. Phys. Chem. Ref. Data 11, Suppl. 2, 1982), ωB97M-V in SMD hydrates a lone HF 14 kJ/mol (43%) too weakly, and a water 4 kJ/mol (16%) too strongly, which by itself makes the side with HF too high.", "smiles": "F + [OH][Ge]([OH])([OH])[O][SiH3] >> O[SiH3] + [OH][Ge]([OH])([OH])[F]", "free_energy_at_25_C_kJ_per_mol": {"ωB97M-V": -21.6, "PBE0-D3(BJ)": -20.3, "r²SCAN-D4": -24.2, "LC-ωPBE-D3(BJ)": -19.8, "CCSD(T)": -17.1, "ωB97M-V in C-PCM": -17.2}, "energy_without_thermal_terms_by_ωB97M-V_kJ_per_mol": -16.5}, "other_saddles_or_held_points": {"about": "These are the structures' own B3LYP-D4 energies, with no thermal terms, above the reactants' complex. None is on the paths above.", "list": [{"between": ["intermediate 2", "intermediate 1"], "is_a_saddle": true, "energy_kJ_per_mol": 22.6, "changing_bonds_ang": ["O–H 1.41", "O–H 1.27", "O–H 1.16", "O–H 1.07"]}, {"between": ["intermediate 1", "an adduct"], "is_a_saddle": true, "energy_kJ_per_mol": 22.8, "changing_bonds_ang": ["O–H 1.15", "O–H 1.28"]}, {"between": ["an adduct", "an adduct"], "is_a_saddle": true, "energy_kJ_per_mol": 27.9, "changing_bonds_ang": ["O–H 1.25", "O–H 1.17"]}, {"between": ["an adduct", "an adduct"], "is_a_saddle": true, "energy_kJ_per_mol": 35.2, "changing_bonds_ang": ["O–H 1.52", "O–H 1.19", "O–H 1.03", "O–H 1.23"]}, {"between": ["the products' complex", "an adduct"], "is_a_saddle": true, "energy_kJ_per_mol": 36.3, "changing_bonds_ang": ["Ge–O 2.94"]}, {"between": ["intermediate 2", "an adduct"], "is_a_saddle": true, "energy_kJ_per_mol": 45.4, "changing_bonds_ang": ["Ge–F 2.57"]}]}, "starts_in_the_search": 9370, "series": ["Ge–OSiH₃, with OH or F on the centre, in which what changes is the number of F groups on the centre", "Ge(OH)₃–OSiH₃ with each etchant"], "structures_ang": {"the separate cluster": ["O 1.865 -1.162 -1.121", "Ge 0.266 -0.451 -0.840", "O -0.191 0.815 -1.991", "O -1.086 -1.580 -1.021", "O 0.420 0.152 0.808", "Si -0.483 0.978 1.921", "H 1.944 -1.561 -2.004", "H 0.478 1.516 -2.065", "H -0.996 -2.368 -0.460", "H -0.630 2.396 1.510", "H 0.240 0.899 3.210", "H -1.827 0.366 2.054"], "the reactants' complex": ["O 0.217 0.408 1.527", "Ge -1.280 -0.528 1.324", "O -1.471 -1.167 -0.319", "O -1.397 -1.803 2.545", "O -2.633 0.570 1.567", "Si -2.857 2.157 1.976", "F -0.616 3.007 -1.724", "F 2.169 -1.143 0.909", "O 1.140 -0.545 -3.072", "O -1.314 0.493 -2.557", "O 0.799 -2.397 -1.010", "O 2.747 0.581 -1.087", "O 1.016 2.383 -0.121", "O 1.107 -2.884 2.604", "H 1.021 -0.166 1.323", "H -0.661 -1.700 -0.585", "H -0.521 -2.274 2.615", "H -4.318 2.395 1.996", "H -2.214 3.046 0.979", "H -2.284 2.433 3.316", "H 1.571 -2.275 1.973", "H 0.237 -0.134 -2.997", "H 1.317 -0.654 -4.018", "H -1.138 1.414 -2.267", "H -1.455 -0.015 -1.726", "H 1.366 -1.986 -0.311", "H 0.993 -1.874 -1.819", "H 2.620 -0.072 -0.357", "H 2.260 0.195 -1.849", "H 0.597 1.762 0.531", "H 1.708 1.801 -0.553", "H 1.151 -3.759 2.189", "H 0.121 2.730 -1.003"], "saddle 1": ["O 0.044 1.057 1.930", "Ge -0.967 -0.355 1.525", "O -1.204 -0.774 -0.186", "O -0.950 -1.692 2.700", "O -2.577 0.365 1.857", "Si -3.969 0.474 0.989", "F -0.043 3.101 -1.896", "F 1.205 -1.409 1.150", "O 1.225 -0.882 -2.946", "O -1.012 0.620 -2.568", "O 0.495 -2.778 -1.010", "O 2.542 0.054 -0.685", "O 1.309 2.336 -0.104", "O 2.394 0.042 2.957", "H 0.902 0.796 2.351", "H -0.642 -1.529 -0.495", "H -0.103 -2.160 2.590", "H -4.975 1.142 1.851", "H -4.478 -0.867 0.604", "H -3.778 1.280 -0.243", "H 3.179 0.473 2.587", "H 0.414 -0.307 -2.941", "H 1.527 -0.928 -3.865", "H -0.717 1.537 -2.388", "H -1.166 0.229 -1.678", "H 0.966 -2.441 -0.214", "H 0.849 -2.248 -1.757", "H 2.084 -0.499 -0.007", "H 2.181 -0.264 -1.542", "H 0.741 1.982 0.627", "H 1.826 1.525 -0.395", "H 2.134 -0.642 2.290", "H 0.562 2.761 -1.087"], "intermediate 1": ["O -0.049 -3.683 -0.298", "Ge -0.432 -2.019 0.287", "O -2.110 -1.351 0.124", "O 0.836 -1.069 1.139", "O 0.030 -1.315 -1.423", "Si 0.820 -2.019 -2.682", "F -0.967 -2.695 1.937", "F 1.652 2.302 -1.109", "O -1.913 2.427 -0.020", "O -2.628 0.643 1.957", "O 0.478 3.199 1.160", "O 0.047 0.931 2.750", "O -0.400 1.230 -1.733", "O 2.861 0.165 -0.197", "H -0.192 -4.325 0.415", "H -2.207 -0.927 -0.744", "H 1.508 -0.662 0.535", "H 1.083 -0.952 -3.683", "H 0.009 -3.079 -3.332", "H 2.121 -2.602 -2.267", "H 2.465 0.989 -0.586", "H -1.080 1.605 -1.065", "H -1.141 2.852 0.430", "H -2.509 -0.131 1.359", "H 0.997 2.891 0.382", "H 0.438 2.425 1.767", "H -0.277 0.234 -1.577", "H 0.372 0.160 2.211", "H 0.416 0.809 3.637", "H -1.750 0.741 2.388", "H 0.532 1.711 -1.488", "H 3.264 -0.303 -0.942", "H -2.274 1.816 0.670"], "saddle 2": ["O -1.369 -1.793 0.306", "Ge -1.145 -0.186 -0.387", "O -0.085 0.969 0.457", "O -1.384 -0.017 -2.126", "O 0.996 -1.138 -1.197", "Si 1.451 -0.965 -2.782", "F -2.682 0.521 0.216", "F 0.792 -3.212 0.123", "O -1.126 -1.453 3.148", "O -0.887 1.338 3.094", "O -1.667 2.578 -2.780", "O 1.514 -2.163 2.453", "O 2.340 0.066 1.108", "O -0.107 3.462 -0.716", "H -0.575 -2.401 0.231", "H 0.835 0.627 0.663", "H -1.536 0.936 -2.382", "H 1.434 0.477 -3.103", "H 2.836 -1.482 -2.937", "H 0.573 -1.716 -3.711", "H 1.044 -2.044 -0.726", "H -1.094 -0.471 3.211", "H -1.358 -1.619 2.210", "H -1.741 1.795 3.124", "H -0.645 1.316 2.139", "H -1.122 2.984 -2.059", "H -2.566 2.910 -2.637", "H 0.634 -1.912 2.816", "H 1.289 -2.638 1.612", "H 2.490 -0.330 0.233", "H 2.090 -0.715 1.671", "H -0.020 2.590 -0.262", "H 0.789 3.684 -1.010"], "the products' complex": ["O 0.596 0.819 -1.102", "Ge -0.579 1.969 -0.383", "O -1.099 1.697 1.318", "O -1.167 3.383 -1.321", "O -0.421 -1.740 -1.327", "Si -1.585 -2.025 -2.477", "F -2.028 0.999 -1.069", "F 0.851 3.002 0.256", "O 3.371 2.563 1.167", "O -1.008 -2.063 1.228", "O 0.586 -0.279 2.440", "O 2.587 -0.052 0.538", "O 2.342 -2.424 -1.056", "O -3.168 -0.287 1.055", "H 0.173 -0.055 -1.275", "H -1.887 1.111 1.352", "H -0.580 4.140 -1.164", "H -1.443 -3.401 -3.018", "H -2.941 -1.875 -1.898", "H -1.373 -1.052 -3.572", "H -2.522 -1.015 1.183", "H -2.990 0.018 0.143", "H 2.455 2.778 0.882", "H -0.941 -2.951 1.609", "H -0.375 -1.483 1.740", "H 1.372 -0.244 1.842", "H 0.044 0.490 2.153", "H 3.076 0.753 0.816", "H 1.898 0.304 -0.079", "H 1.398 -2.237 -1.237", "H 2.620 -1.674 -0.495", "H -0.647 -1.913 -0.365", "H 3.387 2.749 2.118"], "intermediate 2": ["O 1.407 -0.254 1.046", "Ge 0.663 -1.758 0.467", "O 0.723 -1.163 -1.482", "O 1.620 -3.185 -0.037", "O -1.125 -1.775 0.310", "Si -2.222 -2.838 -0.315", "F 0.608 -2.415 2.173", "F 1.418 1.990 -0.306", "O -1.218 2.083 -0.647", "O -2.098 0.615 1.543", "O 2.561 0.602 -2.160", "O 0.157 1.135 3.095", "O -1.407 0.055 -2.385", "O 1.158 3.451 1.867", "H 1.389 0.527 0.429", "H 1.496 -0.575 -1.748", "H 1.781 -3.159 -0.994", "H -2.328 -4.042 0.546", "H -1.828 -3.262 -1.681", "H -3.528 -2.142 -0.357", "H 0.489 4.124 1.671", "H -1.398 0.863 -1.798", "H -0.235 2.081 -0.530", "H -1.370 0.824 2.176", "H 3.472 0.399 -1.901", "H -1.267 0.389 -3.284", "H -0.110 -0.707 -1.834", "H 0.644 0.533 2.487", "H 0.445 2.025 2.787", "H -1.836 -0.247 1.160", "H 2.221 1.239 -1.472", "H 1.280 2.956 1.015", "H -1.563 1.629 0.158"]}, "run_times": ["search by a learned potential (OrbMol-v2) plus a model of solvation (33 atoms): 768 s on 32 vCPUs (Intel Xeon).", "convergence of saddles, with the descents to their ends, by B3LYP-D4 in C-PCM water, in PySCF, 9 runs (33 atoms): 465 to 1,621 s each on 16 vCPUs (AMD EPYC, Intel Xeon).", "relaxation of the lowest candidates by B3LYP-D4 in C-PCM water, in PySCF, 5 runs (33 atoms): 258 to 718 s each on 16 vCPUs (AMD EPYC, Intel Xeon).", "vibrations by B3LYP-D4 in C-PCM water, in PySCF, 6 runs (33 atoms): 1,023 to 1,515 s each on 32 vCPUs (AMD EPYC, Intel Xeon).", "def2-TZVPD single points in PySCF, in four functionals in SMD water, and in ωB97M-V also in C-PCM and a vacuum, 13 runs (33 atoms): 1,023 to 1,705 s each on 8 vCPUs (AMD EPYC, Intel Xeon).", "search by a learned potential (OrbMol-v2) plus a model of solvation, 2 runs (12 to 21 atoms): 72 to 1,103 s each on 16 vCPUs (AMD EPYC).", "relaxation of the lowest candidates by B3LYP-D4 in C-PCM water, in PySCF, 5 runs (2 to 21 atoms): 12 to 307 s each on 4 vCPUs (AMD EPYC, Intel Xeon).", "vibrations by B3LYP-D4 in C-PCM water, in PySCF, 4 runs (2 to 12 atoms): 7 to 275 s each on 4 vCPUs (AMD EPYC).", "vibrations by B3LYP-D4 in C-PCM water, in PySCF (21 atoms): 340 s on 16 vCPUs (AMD EPYC).", "search by a learned potential (OrbMol-v2) plus a model of solvation, 3 runs (2 to 8 atoms): 11 to 182 s each on 4 vCPUs (AMD EPYC).", "def2-TZVPD single points in PySCF, in four functionals in SMD water, and in ωB97M-V also in C-PCM and a vacuum, 5 runs (2 to 21 atoms): 11 to 374 s each on 4 vCPUs (AMD EPYC)."]}